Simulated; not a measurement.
{"formula": "BaHoCo4O7", "space_group": "Cmc2_1", "property": "a calculation that gave no result", "of": {"calculation": "the electrons' response", "settings": {"functional": "hse06"}}, "method": {"name": "the electrons' response in HSE06, for the crystal as relaxed in r²SCAN+U (U = 2.3 eV on Co)", "program": "our DFT code"}, "notes": ["The remaining notes are on the crystal's structure and ground state.", "Ho is calculated as trivalent, with its 4f electrons held in the core, so their moment and levels are left out. Its PAW file is pslibrary's, regenerated with an added f projector that was set by agreement with VASP.", "In our tests on oxides, the gap in r²SCAN with a U missed measured ones by 0.5 eV on average, and was about as often too wide as too narrow.", "r²SCAN+U can choose the wrong magnetic order, or give one to a crystal that really has none.", "With a U, an order of the d orbitals can distort a crystal far more than it really does."], "structure": {"cell": {"a": 6.321, "b": 10.917, "c": 10.273}, "sites": [["Ba", "4a", 0, 0.1819, 0], ["Ho", "4a", 0, 0.1539, 0.3688], ["Co", "4a", 0, 0.3405, 0.6764], ["Co", "4a", 0, 0.4987, 0.4384], ["Co", "8b", 0.2454, 0.0977, 0.6914], ["O", "4a", 0, 0.0311, 0.7809], ["O", "4a", 0, 0.3348, 0.4848], ["O", "4a", 0, 0.4924, 0.2552], ["O", "8b", 0.2311, 0.4117, 0.0008], ["O", "8b", 0.2346, 0.2287, 0.2307]], "relaxed_in": "r²SCAN+U (U = 2.3 eV on Co)", "starting_structure": "a calculated one from the Materials Project"}, "ground_state": {"method": "r²SCAN+U", "program": "our DFT code", "energy_above_hull_meV_per_atom": 9, "magnetic_order_without_4f_moments": "antiferromagnetic"}, "notes_on_the_results": {"notes": ["It was stopped before it finished.", "The remaining notes are on the crystal's structure and ground state.", "The crystal's relaxation began in space group P6_3mc with 26 atoms in the primitive cell, and didn't keep that symmetry."]}, "run_times": {"this_calculation": ["Our DFT code, HSE06 single point (52 atoms, 12 k-points, spin-polarised): 2.7 h on 16 vCPUs (Intel Xeon).", "Our DFT code, HSE06 DFPT permittivity and Born charges with their ground state, unfinished (52 atoms, 12 k-points, spin-polarised): 10 h on 32 vCPUs (Intel Xeon).", "Together these used 362 vCPU-hours."]}}